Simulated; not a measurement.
{"formula": "AgZnF3", "space_group": "R-3c", "property": "electronic permittivity and Born charges", "method": {"name": "HSE06 perturbation theory, with the ions held, on the structure from r²SCAN", "program": "dft", "known_error": "In our tests of HSE06 on 19 crystals without moments, the electronic permittivity was typically 2% from the measured one, and at worst 35% too low."}, "notes": ["The indices and the reflectance, at normal incidence, hold well below the gap and above the vibrations, and the polarisability is by Clausius and Mossotti's relation. A single permittivity is a mean over directions, and the single index and the reflectance follow from the mean electronic permittivity. The principal indices are listed lowest first, and the birefringence is their spread.", "Tensors have x along a and y in the plane of a and b, and a Born tensor is that of the atom at its site's listed position, with a row for each direction of the field.", "The remaining notes are on the crystal's structure and ground state.", "r²SCAN puts Cu's and Ag's filled d levels too high, so such a compound's gap is typically 1 to 2 eV too narrow, and can close."], "caution": "Some of these results are doubtful; see the notes after them.", "structure": {"cell": {"a": 5.628, "c": 13.583}, "sites": [["Ag", "6a", 0, 0, 0.25], ["Zn", "6b", 0, 0, 0], ["F", "18e", 0.4259, 0, 0.25]], "relaxed_in": "r²SCAN", "starting_structure": "a calculated one from the Alexandria database"}, "values": {"electronic_permittivity": 2.66, "refractive_index": 1.63, "principal_refractive_indices": [1.625, 1.633, 1.633], "birefringence": 0.008, "reflectance_below_the_gap": 0.057, "electronic_polarisability_Å3_per_formula_unit": 5.28, "electronic_permittivity_tensor": [[2.67, 0, 0], [0, 2.67, 0], [0, 0, 2.64]], "born_charges_e": [{"site": "Ag", "mean": 1.39, "tensor": [[1.44, 0, 0], [0, 1.44, 0], [0, 0, 1.28]]}, {"site": "Zn", "mean": 2.37, "tensor": [[2.38, 0.01, 0], [-0.01, 2.38, 0], [0, 0, 2.34]]}, {"site": "F", "mean": -1.25, "tensor": [[-1.17, 0, 0], [0, -1.39, -0.24], [0, -0.23, -1.21]]}]}, "ground_state": {"method": "r²SCAN", "program": "dft", "energy_above_hull_meV_per_atom": 0, "magnetic_order": "none"}, "notes_on_the_results": {"notes": ["The structure's stability wasn't tested in HSE06. In r²SCAN a vibration at Γ is imaginary, at 35i cm⁻¹.", "The remaining notes are on the crystal's structure and ground state.", "Learned potentials relaxed some other structures of this formula and put them higher, and DFT didn't calculate them, so one may still be lower."]}, "run_times": {"this_property": ["HSE06 single point (10 atoms, 50 k-points): 11 s on 16 vCPUs (Intel Xeon).", "HSE06 DFPT permittivity and Born charges with their ground state (10 atoms, 50 k-points, further k-points of its own for the field's response): 17 s on 16 vCPUs (AMD EPYC).", "Together these used 7.5 vCPU-minutes."]}}